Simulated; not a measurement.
{"formula": "Ca2LaMg", "space_group": "I4/mmm", "property": "magnetic ground state among collinear orders", "method": {"name": "r²SCAN", "program": "dft", "known_error": "On metals with no moment on V to Ni or in an f shell in our tests, it told rightly whether a magnet has a net moment or is an antiferromagnet in 4 of 7, gave moments to 7 of 18 that have no magnetic order, and made weak magnets' moments several times too large. Its competing phases and elements may have used any of our builds. Put on one zero, their energies agreed within 0.13 meV per atom in nine of ten, but about one magnetic run in fifty ended in another state."}, "notes": ["The moments are spins alone, and a site's is that within a sphere whose radius is about 0.4 of its atom's shortest bond."], "caution": "Some of these results are doubtful; see the notes after them.", "values": {"magnetic_order": "antiferromagnetic", "kind_of_order_is_decided_in_this_method": true, "net_moment_μB_per_formula_unit": 0.0, "site_moments_μB": {"La": [0.43, -0.43]}}, "structure": {"cell": {"a": 5.678, "c": 18.38}, "sites": [["Ca", "4c", 0, 0.5, 0], ["Ca", "4e", 0, 0, 0.1463], ["La", "4e", 0, 0, 0.3538], ["Mg", "4d", 0, 0.5, 0.25]], "relaxed_in": "r²SCAN", "starting_structure": "a calculated one from the Alexandria database"}, "ground_state": {"method": "r²SCAN", "program": "dft", "energy_above_hull_meV_per_atom": 18}, "notes_on_the_results": {"notes": ["By their coarse meshes of k-points, the list's energies can be several meV off.", "Spins are opposed in all of the La–La pairs at 5.38 Å and in half at 5.54 Å. Only some starts reach its moments, and DFT often gives such a metal moments that the real one lacks, so this one's may not be real.", "This is the lowest state found from ten collinear starts. The list's distances and energies, per La, are from rougher runs with fewer k-points, on the structure relaxed from parallel spins. With the two compared states relaxed and with the full k-points, this state lies 56 meV per La below the state without moments.", "In its magnetic order, a distortion strains the crystal by up to 0.7%, which is averaged out in the structure that is given."]}}